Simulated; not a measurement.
{"material": "amorphous Nd₀.₇Al₀.₃O₁.₅ on GaN", "family": "amorphous insulators on GaN and silicon carbide", "design": {"channel": "GaN", "host": "Nd", "guest": "Al", "share": 0.3, "nitrogen": 0}, "what": "one periodic stack of amorphous Nd₀.₇Al₀.₃O₁.₅ and GaN(0001), with two interfaces", "formula": "Al12Ga120Nd28H18N120O69", "method": "Quenched from the melt with the learned potential PET-MAD, and partly relaxed in r²SCAN (our DFT code) with the channel's inner planes held. The barriers use this stack's line-up, HSE06 edges for the channel, and dielectric-dependent PBE0 edges for the vibrating glass. The channel is two mirrored halves, whose backs are capped with hydrogen and face each other across a gap.", "check_against_measurements": {"summary": "Barriers for holes were compared with 18 photoemission values from three groups, mostly of simple oxides on GaN. A change of insulator within one group's values was 0.63 eV off, against 1.03 eV for predicting no change, but among the metal oxides alone it was hardly better than predicting no change. Barriers for electrons failed the same check (1.6 eV off, no better than no change), and oxynitrides, the interface's own dipole and the other properties are unchecked.", "properties": {"barrier for holes": {"bar": "missed, with an error in a change of 0.63 eV, where 0.5 was allowed and predicting no change gives 1.03", "least_change_taken_as_resolved": "0.65 eV"}}, "failed": {"barrier for electrons": "an error in a change of 1.63 eV, against a bar of 0.50 and 1.60 for predicting no change"}}, "known_limit": "Against 12 measured cases on GaN and SiC, ten of this method's conduction edges were within about 0.8 eV, as often high as low. MgO's was about 3 eV too low, and that of an oxide of Al and Ti 1.5 eV too high. So a change in the barrier for electrons between insulators was no better than predicting none. Where our DFT code holds a lanthanide's 4f shell in the core, it uses pslibrary's PAW files with an added f projector. That projector was set by agreement with VASP, so a repeat in VASP isn't wholly independent.", "caveats": ["The learned potential treated Nd as La. DFT has Nd with its 4f shell in the core, so the edges leave out any 4f levels.", "By our own rule, a cell is partly crystallised if its cations' strongest Bragg peak is over half a perfect crystal's. Glassy ones have 0.15 to 0.4 of it, and some lie between.", "The hybrid's gaps of these glasses can miss those of real films by about 2 eV either way. Silica's is 9.9 eV against a measured 8.9 (Afanas'ev and Stesmans, 2000), and MgO's barriers on GaN are 2.3 eV for holes and 0.1 for electrons, against a measured 1.2 and 2.8 (Supardan and colleagues, 2019)."], "quench_ps": 13.8, "partly_crystallised": false, "strongest_bragg_peak_of_the_cations": 0.256, "barriers_ev": {"electrons": 1.802, "holes": 0.761}, "r2scan_gap_at_one_k_point_ev": 2.06, "largest_force_left_ev_angstrom": 0.14, "structure_from_learned_potential": {"lattice_angstrom": [[9.567, 5.524, 0.0], [-9.567, 5.524, 0.0], [0.0, 0.0, 46.871]], "sites_fractional": [["Ga", 0.0021, 0.501, 0.5911], ["Ga", 0.1642, 0.8379, 0.5988], ["Ga", 0.0009, 0.0035, 0.5971], ["Ga", 0.172, 0.3305, 0.5994], ["Ga", 0.3363, 0.6611, 0.5999], ["Ga", 0.3449, 0.1736, 0.5996], ["Ga", 0.5055, 0.5041, 0.5965], ["Ga", 0.6697, 0.8327, 0.5992], ["Ga", 0.5022, 0.0, 0.6], ["Ga", 0.6707, 0.3321, 0.5945], ["Ga", 0.8346, 0.6671, 0.6005], ["Ga", 0.8327, 0.1658, 0.5961], ["N", 0.1712, 0.6699, 0.5862], ["N", 0.3356, 0.0004, 0.586], ["N", 0.1732, 0.1668, 0.5848], ["N", 0.3342, 0.4984, 0.5841], ["N", 0.4997, 0.8309, 0.5865], ["N", 0.5063, 0.338, 0.5836], ["N", 0.6729, 0.6696, 0.5846], ["N", 0.8332, 0.0005, 0.5836], ["N", 0.6656, 0.162, 0.5831], ["N", 0.8374, 0.504, 0.5836], ["N", 0.9975, 0.8337, 0.585], ["N", 0.0041, 0.3335, 0.5855], ["Ga", 0.1698, 0.6695, 0.5428], ["Ga", 0.3343, 0.0008, 0.5438], ["Ga", 0.168, 0.1667, 0.5433], ["Ga", 0.3333, 0.4999, 0.543], ["Ga", 0.5005, 0.8335, 0.544], ["Ga", 0.4995, 0.3335, 0.5424], ["Ga", 0.668, 0.6676, 0.5432], ["Ga", 0.8329, 0.999, 0.5426], ["Ga", 0.6657, 0.1648, 0.5422], ["Ga", 0.8325, 0.5014, 0.5418], ["Ga", 0.9991, 0.8331, 0.5433], ["Ga", 0.0009, 0.3316, 0.5424], ["N", 0.0, 0.5, 0.5296], ["N", 0.1667, 0.8333, 0.5296], ["N", 0.0, 0.0, 0.5296], ["N", 0.1667, 0.3333, 0.5296], ["N", 0.3333, 0.6667, 0.5296], ["N", 0.3333, 0.1667, 0.5296], ["N", 0.5, 0.5, 0.5296], ["N", 0.6667, 0.8333, 0.5296], ["N", 0.5, 0.0, 0.5296], ["N", 0.6667, 0.3333, 0.5296], ["N", 0.8333, 0.6667, 0.5296], ["N", 0.8333, 0.1667, 0.5296], ["Ga", 0.0, 0.5, 0.4878], ["Ga", 0.1667, 0.8333, 0.4878], ["Ga", 0.0, 0.0, 0.4878], ["Ga", 0.1667, 0.3333, 0.4878], ["Ga", 0.3333, 0.6667, 0.4878], ["Ga", 0.3333, 0.1667, 0.4878], ["Ga", 0.5, 0.5, 0.4878], ["Ga", 0.6667, 0.8333, 0.4878], ["Ga", 0.5, 0.0, 0.4878], ["Ga", 0.6667, 0.3333, 0.4878], ["Ga", 0.8333, 0.6667, 0.4878], ["Ga", 0.8333, 0.1667, 0.4878], ["N", 0.1667, 0.6667, 0.4741], ["N", 0.3333, 1.0, 0.4741], ["N", 0.1667, 0.1667, 0.4741], ["N", 0.3333, 0.5, 0.4741], ["N", 0.5, 0.8333, 0.4741], ["N", 0.5, 0.3333, 0.4741], ["N", 0.6667, 0.6667, 0.4741], ["N", 0.8333, 1.0, 0.4741], ["N", 0.6667, 0.1667, 0.4741], ["N", 0.8333, 0.5, 0.4741], ["N", 0.0, 0.8333, 0.4741], ["N", 1.0, 0.3333, 0.4741], ["Ga", 0.1667, 0.6667, 0.4324], ["Ga", 0.3333, 1.0, 0.4324], ["Ga", 0.1667, 0.1667, 0.4324], ["Ga", 0.3333, 0.5, 0.4324], ["Ga", 0.5, 0.8333, 0.4324], ["Ga", 0.5, 0.3333, 0.4324], ["Ga", 0.6667, 0.6667, 0.4324], ["Ga", 0.8333, 1.0, 0.4324], ["Ga", 0.6667, 0.1667, 0.4324], ["Ga", 0.8333, 0.5, 0.4324], ["Ga", 0.0, 0.8333, 0.4324], ["Ga", 1.0, 0.3333, 0.4324], ["N", 0.0, 0.5, 0.4187], ["N", 0.1667, 0.8333, 0.4187], ["N", 0.0, 0.0, 0.4187], ["N", 0.1667, 0.3333, 0.4187], ["N", 0.3333, 0.6667, 0.4187], ["N", 0.3333, 0.1667, 0.4187], ["N", 0.5, 0.5, 0.4187], ["N", 0.6667, 0.8333, 0.4187], ["N", 0.5, 0.0, 0.4187], ["N", 0.6667, 0.3333, 0.4187], ["N", 0.8333, 0.6667, 0.4187], ["N", 0.8333, 0.1667, 0.4187], ["Ga", 0.0, 0.5, 0.377], ["Ga", 0.1667, 0.8333, 0.377], ["Ga", 0.0, 0.0, 0.377], ["Ga", 0.1667, 0.3333, 0.377], ["Ga", 0.3333, 0.6667, 0.377], ["Ga", 0.3333, 0.1667, 0.377], ["Ga", 0.5, 0.5, 0.377], ["Ga", 0.6667, 0.8333, 0.377], ["Ga", 0.5, 0.0, 0.377], ["Ga", 0.6667, 0.3333, 0.377], ["Ga", 0.8333, 0.6667, 0.377], ["Ga", 0.8333, 0.1667, 0.377], ["N", 0.1667, 0.6667, 0.3633], ["N", 0.3333, 1.0, 0.3633], ["N", 0.1667, 0.1667, 0.3633], ["N", 0.3333, 0.5, 0.3633], ["N", 0.5, 0.8333, 0.3633], ["N", 0.5, 0.3333, 0.3633], ["N", 0.6667, 0.6667, 0.3633], ["N", 0.8333, 1.0, 0.3633], ["N", 0.6667, 0.1667, 0.3633], ["N", 0.8333, 0.5, 0.3633], ["N", 0.0, 0.8333, 0.3633], ["N", 1.0, 0.3333, 0.3633], ["H", 0.3333, 1.0, 0.3416], ["H", 0.1667, 0.1667, 0.3416], ["H", 0.3333, 0.5, 0.3416], ["H", 0.5, 0.8333, 0.3416], ["H", 0.6667, 0.6667, 0.3416], ["H", 0.6667, 0.1667, 0.3416], ["H", 0.8333, 0.5, 0.3416], ["H", 0.0, 0.8333, 0.3416], ["H", 1.0, 0.3333, 0.3416], ["Ga", 0.003, 0.4999, 0.0028], ["Ga", 0.1609, 0.8211, 0.0001], ["Ga", 0.0067, 0.9968, 0.0006], ["Ga", 0.1638, 0.33, 0.0023], ["Ga", 0.3406, 0.6616, 0.9982], ["Ga", 0.3399, 0.1696, 0.0012], ["Ga", 0.5049, 0.5002, 0.0014], ["Ga", 0.6772, 0.8438, 0.9997], ["Ga", 0.4903, 0.9879, 0.9973], ["Ga", 0.669, 0.3328, 0.0074], ["Ga", 0.8343, 0.667, 0.9969], ["Ga", 0.8374, 0.166, 0.9974], ["N", 0.1743, 0.6628, 0.014], ["N", 0.3302, 0.995, 0.0125], ["N", 0.1719, 0.1671, 0.0143], ["N", 0.3346, 0.4957, 0.0139], ["N", 0.5036, 0.833, 0.013], ["N", 0.5042, 0.3338, 0.0158], ["N", 0.6713, 0.6714, 0.0129], ["N", 0.8434, 0.0076, 0.0138], ["N", 0.6637, 0.1596, 0.0102], ["N", 0.8344, 0.5017, 0.014], ["N", 0.9981, 0.826, 0.0141], ["N", 0.9962, 0.3294, 0.0147], ["Ga", 0.1689, 0.667, 0.0555], ["Ga", 0.3327, 0.9988, 0.0549], ["Ga", 0.167, 0.1664, 0.0558], ["Ga", 0.3334, 0.5003, 0.0555], ["Ga", 0.5003, 0.8327, 0.0548], ["Ga", 0.4989, 0.3335, 0.0571], ["Ga", 0.6683, 0.6682, 0.0548], ["Ga", 0.8349, 0.0011, 0.0553], ["Ga", 0.6664, 0.1632, 0.0553], ["Ga", 0.835, 0.5029, 0.0562], ["Ga", 0.9994, 0.8321, 0.0553], ["Ga", 0.9991, 0.332, 0.0559], ["N", 0.0, 0.5, 0.0691], ["N", 0.1667, 0.8333, 0.0691], ["N", 0.0, 0.0, 0.0691], ["N", 0.1667, 0.3333, 0.0691], ["N", 0.3333, 0.6667, 0.0691], ["N", 0.3333, 0.1667, 0.0691], ["N", 0.5, 0.5, 0.0691], ["N", 0.6667, 0.8333, 0.0691], ["N", 0.5, 0.0, 0.0691], ["N", 0.6667, 0.3333, 0.0691], ["N", 0.8333, 0.6667, 0.0691], ["N", 0.8333, 0.1667, 0.0691], ["Ga", 0.0, 0.5, 0.1108], ["Ga", 0.1667, 0.8333, 0.1108], ["Ga", 0.0, 0.0, 0.1108], ["Ga", 0.1667, 0.3333, 0.1108], ["Ga", 0.3333, 0.6667, 0.1108], ["Ga", 0.3333, 0.1667, 0.1108], ["Ga", 0.5, 0.5, 0.1108], ["Ga", 0.6667, 0.8333, 0.1108], ["Ga", 0.5, 0.0, 0.1108], ["Ga", 0.6667, 0.3333, 0.1108], ["Ga", 0.8333, 0.6667, 0.1108], ["Ga", 0.8333, 0.1667, 0.1108], ["N", 0.1667, 0.6667, 0.1245], ["N", 0.3333, 1.0, 0.1245], ["N", 0.1667, 0.1667, 0.1245], ["N", 0.3333, 0.5, 0.1245], ["N", 0.5, 0.8333, 0.1245], ["N", 0.5, 0.3333, 0.1245], ["N", 0.6667, 0.6667, 0.1245], ["N", 0.8333, 1.0, 0.1245], ["N", 0.6667, 0.1667, 0.1245], ["N", 0.8333, 0.5, 0.1245], ["N", 0.0, 0.8333, 0.1245], ["N", 1.0, 0.3333, 0.1245], ["Ga", 0.1667, 0.6667, 0.1662], ["Ga", 0.3333, 1.0, 0.1662], ["Ga", 0.1667, 0.1667, 0.1662], ["Ga", 0.3333, 0.5, 0.1662], ["Ga", 0.5, 0.8333, 0.1662], ["Ga", 0.5, 0.3333, 0.1662], ["Ga", 0.6667, 0.6667, 0.1662], ["Ga", 0.8333, 1.0, 0.1662], ["Ga", 0.6667, 0.1667, 0.1662], ["Ga", 0.8333, 0.5, 0.1662], ["Ga", 0.0, 0.8333, 0.1662], ["Ga", 1.0, 0.3333, 0.1662], ["N", 0.0, 0.5, 0.1799], ["N", 0.1667, 0.8333, 0.1799], ["N", 0.0, 0.0, 0.1799], ["N", 0.1667, 0.3333, 0.1799], ["N", 0.3333, 0.6667, 0.1799], ["N", 0.3333, 0.1667, 0.1799], ["N", 0.5, 0.5, 0.1799], ["N", 0.6667, 0.8333, 0.1799], ["N", 0.5, 0.0, 0.1799], ["N", 0.6667, 0.3333, 0.1799], ["N", 0.8333, 0.6667, 0.1799], ["N", 0.8333, 0.1667, 0.1799], ["Ga", 0.0, 0.5, 0.2216], ["Ga", 0.1667, 0.8333, 0.2216], ["Ga", 0.0, 0.0, 0.2216], ["Ga", 0.1667, 0.3333, 0.2216], ["Ga", 0.3333, 0.6667, 0.2216], ["Ga", 0.3333, 0.1667, 0.2216], ["Ga", 0.5, 0.5, 0.2216], ["Ga", 0.6667, 0.8333, 0.2216], ["Ga", 0.5, 0.0, 0.2216], ["Ga", 0.6667, 0.3333, 0.2216], ["Ga", 0.8333, 0.6667, 0.2216], ["Ga", 0.8333, 0.1667, 0.2216], ["N", 0.1667, 0.6667, 0.2353], ["N", 0.3333, 1.0, 0.2353], ["N", 0.1667, 0.1667, 0.2353], ["N", 0.3333, 0.5, 0.2353], ["N", 0.5, 0.8333, 0.2353], ["N", 0.5, 0.3333, 0.2353], ["N", 0.6667, 0.6667, 0.2353], ["N", 0.8333, 1.0, 0.2353], ["N", 0.6667, 0.1667, 0.2353], ["N", 0.8333, 0.5, 0.2353], ["N", 0.0, 0.8333, 0.2353], ["N", 1.0, 0.3333, 0.2353], ["H", 0.3333, 1.0, 0.2571], ["H", 0.1667, 0.1667, 0.2571], ["H", 0.3333, 0.5, 0.2571], ["H", 0.5, 0.8333, 0.2571], ["H", 0.6667, 0.6667, 0.2571], ["H", 0.6667, 0.1667, 0.2571], ["H", 0.8333, 0.5, 0.2571], ["H", 0.0, 0.8333, 0.2571], ["H", 1.0, 0.3333, 0.2571], ["O", 0.3291, 0.6315, 0.6396], ["Nd", 0.644, 0.4635, 0.8779], ["O", 0.8106, 0.0011, 0.6864], ["Nd", 0.3095, 0.8079, 0.6671], ["O", 0.1576, 0.1666, 0.7153], ["Nd", 0.1909, 0.1287, 0.6655], ["O", 0.5563, 0.9724, 0.8391], ["O", 0.881, 0.3045, 0.8198], ["O", 0.3773, 0.6583, 0.9595], ["O", 0.7395, 0.3418, 0.9066], ["O", 0.4614, 0.1462, 0.7947], ["O", 0.4315, 0.8412, 0.7071], ["Nd", 0.598, 0.4051, 0.6642], ["O", 0.5942, 0.6777, 0.7278], ["O", 0.3805, 0.2043, 0.6378], ["O", 0.1042, 0.8344, 0.8976], ["Nd", 0.8161, 0.4769, 0.8138], ["Nd", 0.7107, 0.7463, 0.6846], ["O", 0.4186, 0.6771, 0.845], ["O", 0.9618, 0.8563, 0.6814], ["O", 0.5156, 0.4885, 0.963], ["Nd", 0.7552, 0.7076, 0.7634], ["O", 0.0648, 0.6767, 0.6865], ["O", 0.2023, 0.278, 0.8073], ["O", 0.3346, 0.5135, 0.7688], ["Nd", 0.4221, 0.1239, 0.8466], ["O", 0.8461, 0.9778, 0.8293], ["O", 0.5936, 0.4565, 0.7839], ["Al", 0.0084, 0.3544, 0.9478], ["O", 0.4035, 0.0309, 0.8961], ["O", 0.5311, 0.0031, 0.7587], ["O", 0.6877, 0.236, 0.6847], ["O", 0.8358, 0.6428, 0.6396], ["Nd", 0.4548, 0.7504, 0.7522], ["Al", 0.4097, 0.7968, 0.9373], ["Nd", 0.0837, 0.3927, 0.7861], ["O", 0.5425, 0.833, 0.9114], ["O", 0.1402, 0.7849, 0.9616], ["Nd", 0.3555, 0.3802, 0.7319], ["O", 0.9682, 0.6774, 0.7492], ["Al", 0.836, 0.0143, 0.6497], ["Nd", 0.965, 0.8062, 0.8578], ["O", 0.1455, 0.3484, 0.8606], ["O", 0.7167, 0.886, 0.9615], ["O", 0.1607, 0.1399, 0.9136], ["O", 0.6977, 0.3222, 0.6323], ["Nd", 0.8986, 0.3221, 0.871], ["O", 0.6346, 0.8002, 0.7838], ["Nd", 0.2314, 0.9953, 0.9384], ["Nd", 0.9316, 0.0369, 0.927], ["Nd", 0.8895, 0.4746, 0.722], ["O", 0.9335, 0.9234, 0.7474], ["O", 0.7897, 0.0982, 0.8919], ["Nd", 0.6355, 0.1176, 0.923], ["O", 0.4677, 0.252, 0.7384], ["O", 0.6785, 0.6138, 0.8408], ["O", 0.271, 0.8367, 0.8512], ["Al", 0.2129, 0.2485, 0.8449], ["O", 0.7382, 0.5484, 0.699], ["O", 0.9319, 0.1466, 0.776], ["O", 0.0391, 0.9934, 0.9627], ["O", 0.5111, 0.5245, 0.6356], ["Al", 0.2688, 0.8575, 0.8878], ["O", 0.0263, 0.372, 0.7349], ["O", 0.055, 0.5837, 0.7949], ["O", 0.3649, 0.8212, 0.7965], ["O", 0.7015, 0.8503, 0.6378], ["Nd", 0.7239, 0.0666, 0.8009], ["O", 0.8181, 0.8194, 0.8958], ["Al", 0.0697, 0.7374, 0.7817], ["O", 0.7401, 0.3361, 0.7634], ["O", 0.6475, 0.3071, 0.8466], ["Al", 0.5661, 0.2932, 0.7704], ["Al", 0.3879, 0.9751, 0.7805], ["O", 0.9866, 0.4817, 0.9641], ["Nd", 0.4655, 0.5175, 0.8149], ["O", 0.1383, 0.8323, 0.6376], ["Al", 0.3478, 0.4859, 0.6511], ["Nd", 0.0335, 0.0296, 0.7983], ["Nd", 0.6417, 0.6876, 0.937], ["Al", 0.6778, 0.1726, 0.6499], ["O", 0.1994, 0.3369, 0.638], ["O", 0.8528, 0.1914, 0.9563], ["O", 0.212, 0.9049, 0.7691], ["Nd", 0.3228, 0.342, 0.9369], ["O", 0.522, 0.0164, 0.6398], ["O", 0.993, 0.0375, 0.6353], ["O", 0.3991, 0.333, 0.8507], ["O", 0.3824, 0.4329, 0.6843], ["Nd", 0.0992, 0.8909, 0.7219], ["Al", 0.3957, 0.8145, 0.8323], ["Nd", 0.6723, 0.8698, 0.8665], ["O", 0.054, 0.4176, 0.9126], ["O", 0.4677, 0.5166, 0.9024], ["Nd", 0.2887, 0.5484, 0.8862], ["O", 0.1369, 0.3253, 0.9628], ["O", 0.8987, 0.5661, 0.8629], ["Nd", 0.5098, 0.0828, 0.7144], ["O", 0.3759, 0.1945, 0.9625], ["O", 0.2692, 0.7345, 0.9115], ["O", 0.817, 0.1533, 0.6362], ["O", 0.2974, 0.0058, 0.691], ["Al", 0.9891, 0.7378, 0.6607], ["O", 0.8275, 0.6534, 0.9575], ["Nd", 0.9392, 0.13, 0.7264], ["O", 0.9622, 0.7741, 0.8043], ["O", 0.1615, 0.0661, 0.8436], ["O", 0.4579, 0.9552, 0.9571], ["Nd", 0.9839, 0.6241, 0.929]]}, "structure_after_r2scan": {"lattice_angstrom": [[9.567, 5.524, 0.0], [-9.567, 5.524, 0.0], [0.0, 0.0, 46.871]], "sites_fractional": [["Ga", 0.0, 0.4995, 0.5923], ["Ga", 0.1593, 0.8367, 0.6], ["Ga", 0.9979, 0.004, 0.5987], ["Ga", 0.1718, 0.3315, 0.6017], ["Ga", 0.3335, 0.6635, 0.6003], ["Ga", 0.3428, 0.1734, 0.6018], ["Ga", 0.5019, 0.503, 0.5959], ["Ga", 0.6671, 0.8301, 0.6011], ["Ga", 0.4975, 0.997, 0.6011], ["Ga", 0.6695, 0.3292, 0.5951], ["Ga", 0.831, 0.6641, 0.6003], ["Ga", 0.8281, 0.1626, 0.5985], ["N", 0.1677, 0.67, 0.5863], ["N", 0.3319, 0.9997, 0.5869], ["N", 0.1715, 0.1674, 0.5861], ["N", 0.3303, 0.4988, 0.5845], ["N", 0.4991, 0.8308, 0.5868], ["N", 0.5042, 0.3354, 0.5843], ["N", 0.6707, 0.6693, 0.5846], ["N", 0.8302, 0.9991, 0.5846], ["N", 0.6629, 0.1587, 0.5837], ["N", 0.8351, 0.5012, 0.5837], ["N", 0.9941, 0.8338, 0.5855], ["N", 0.0011, 0.3307, 0.5869], ["Ga", 0.1693, 0.6695, 0.5433], ["Ga", 0.3339, 0.0009, 0.5446], ["Ga", 0.1681, 0.1669, 0.5443], ["Ga", 0.3323, 0.4998, 0.5434], ["Ga", 0.5008, 0.8337, 0.5445], ["Ga", 0.4992, 0.3328, 0.543], ["Ga", 0.668, 0.6683, 0.5434], ["Ga", 0.8324, 0.9989, 0.5435], ["Ga", 0.6656, 0.1642, 0.5428], ["Ga", 0.8324, 0.5011, 0.5421], ["Ga", 0.9988, 0.8335, 0.5438], ["Ga", 0.0006, 0.3308, 0.5433], ["N", 0.0, 0.5, 0.5296], ["N", 0.1667, 0.8333, 0.5296], ["N", 0.0, 0.0, 0.5296], ["N", 0.1667, 0.3333, 0.5296], ["N", 0.3333, 0.6667, 0.5296], ["N", 0.3333, 0.1667, 0.5296], ["N", 0.5, 0.5, 0.5296], ["N", 0.6667, 0.8333, 0.5296], ["N", 0.5, 0.0, 0.5296], ["N", 0.6667, 0.3333, 0.5296], ["N", 0.8333, 0.6667, 0.5296], ["N", 0.8333, 0.1667, 0.5296], ["Ga", 0.0, 0.5, 0.4878], ["Ga", 0.1667, 0.8333, 0.4878], ["Ga", 0.0, 0.0, 0.4878], ["Ga", 0.1667, 0.3333, 0.4878], ["Ga", 0.3333, 0.6667, 0.4878], ["Ga", 0.3333, 0.1667, 0.4878], ["Ga", 0.5, 0.5, 0.4878], ["Ga", 0.6667, 0.8333, 0.4878], ["Ga", 0.5, 0.0, 0.4878], ["Ga", 0.6667, 0.3333, 0.4878], ["Ga", 0.8333, 0.6667, 0.4878], ["Ga", 0.8333, 0.1667, 0.4878], ["N", 0.1667, 0.6667, 0.4741], ["N", 0.3333, 1.0, 0.4741], ["N", 0.1667, 0.1667, 0.4741], ["N", 0.3333, 0.5, 0.4741], ["N", 0.5, 0.8333, 0.4741], ["N", 0.5, 0.3333, 0.4741], ["N", 0.6667, 0.6667, 0.4741], ["N", 0.8333, 1.0, 0.4741], ["N", 0.6667, 0.1667, 0.4741], ["N", 0.8333, 0.5, 0.4741], ["N", 0.0, 0.8333, 0.4741], ["N", 1.0, 0.3333, 0.4741], ["Ga", 0.1667, 0.6667, 0.4324], ["Ga", 0.3333, 1.0, 0.4324], ["Ga", 0.1667, 0.1667, 0.4324], ["Ga", 0.3333, 0.5, 0.4324], ["Ga", 0.5, 0.8333, 0.4324], ["Ga", 0.5, 0.3333, 0.4324], ["Ga", 0.6667, 0.6667, 0.4324], ["Ga", 0.8333, 1.0, 0.4324], ["Ga", 0.6667, 0.1667, 0.4324], ["Ga", 0.8333, 0.5, 0.4324], ["Ga", 0.0, 0.8333, 0.4324], ["Ga", 1.0, 0.3333, 0.4324], ["N", 0.0, 0.5, 0.4187], ["N", 0.1667, 0.8333, 0.4187], ["N", 0.0, 0.0, 0.4187], ["N", 0.1667, 0.3333, 0.4187], ["N", 0.3333, 0.6667, 0.4187], ["N", 0.3333, 0.1667, 0.4187], ["N", 0.5, 0.5, 0.4187], ["N", 0.6667, 0.8333, 0.4187], ["N", 0.5, 0.0, 0.4187], ["N", 0.6667, 0.3333, 0.4187], ["N", 0.8333, 0.6667, 0.4187], ["N", 0.8333, 0.1667, 0.4187], ["Ga", 0.0, 0.5, 0.377], ["Ga", 0.1667, 0.8333, 0.377], ["Ga", 0.0, 0.0, 0.377], ["Ga", 0.1667, 0.3333, 0.377], ["Ga", 0.3333, 0.6667, 0.377], ["Ga", 0.3333, 0.1667, 0.377], ["Ga", 0.5, 0.5, 0.377], ["Ga", 0.6667, 0.8333, 0.377], ["Ga", 0.5, 0.0, 0.377], ["Ga", 0.6667, 0.3333, 0.377], ["Ga", 0.8333, 0.6667, 0.377], ["Ga", 0.8333, 0.1667, 0.377], ["N", 0.1667, 0.6667, 0.3633], ["N", 0.3333, 1.0, 0.3633], ["N", 0.1667, 0.1667, 0.3633], ["N", 0.3333, 0.5, 0.3633], ["N", 0.5, 0.8333, 0.3633], ["N", 0.5, 0.3333, 0.3633], ["N", 0.6667, 0.6667, 0.3633], ["N", 0.8333, 1.0, 0.3633], ["N", 0.6667, 0.1667, 0.3633], ["N", 0.8333, 0.5, 0.3633], ["N", 0.0, 0.8333, 0.3633], ["N", 1.0, 0.3333, 0.3633], ["H", 0.3333, 1.0, 0.3416], ["H", 0.1667, 0.1667, 0.3416], ["H", 0.3333, 0.5, 0.3416], ["H", 0.5, 0.8333, 0.3416], ["H", 0.6667, 0.6667, 0.3416], ["H", 0.6667, 0.1667, 0.3416], ["H", 0.8333, 0.5, 0.3416], ["H", 0.0, 0.8333, 0.3416], ["H", 1.0, 0.3333, 0.3416], ["Ga", 0.9995, 0.5022, 0.0026], ["Ga", 0.1593, 0.8247, 0.999], ["Ga", 0.0027, 0.9989, 0.9997], ["Ga", 0.1618, 0.3344, 0.0016], ["Ga", 0.3386, 0.6643, 0.9976], ["Ga", 0.3363, 0.1703, 0.0001], ["Ga", 0.5029, 0.5025, 0.0008], ["Ga", 0.6744, 0.8445, 0.9989], ["Ga", 0.4887, 0.9901, 0.9963], ["Ga", 0.6672, 0.3351, 0.0063], ["Ga", 0.8309, 0.6693, 0.9958], ["Ga", 0.8353, 0.1678, 0.9966], ["N", 0.172, 0.6657, 0.0134], ["N", 0.3291, 0.9973, 0.0122], ["N", 0.1691, 0.17, 0.0136], ["N", 0.333, 0.4987, 0.0138], ["N", 0.5017, 0.8351, 0.0126], ["N", 0.5015, 0.3345, 0.015], ["N", 0.6694, 0.6731, 0.0128], ["N", 0.84, 0.0089, 0.0134], ["N", 0.6623, 0.1619, 0.0101], ["N", 0.8315, 0.5045, 0.014], ["N", 0.9961, 0.8285, 0.0135], ["N", 0.9938, 0.3313, 0.0144], ["Ga", 0.169, 0.6676, 0.055], ["Ga", 0.3326, 0.9991, 0.0543], ["Ga", 0.1666, 0.1668, 0.0551], ["Ga", 0.3332, 0.5006, 0.0552], ["Ga", 0.5002, 0.8332, 0.0543], ["Ga", 0.4985, 0.3336, 0.0564], ["Ga", 0.6684, 0.6686, 0.0544], ["Ga", 0.8346, 0.0013, 0.0548], ["Ga", 0.6661, 0.1634, 0.0547], ["Ga", 0.8343, 0.5032, 0.0559], ["Ga", 0.999, 0.8322, 0.0547], ["Ga", 0.9988, 0.3321, 0.0556], ["N", 0.0, 0.5, 0.0691], ["N", 0.1667, 0.8333, 0.0691], ["N", 0.0, 0.0, 0.0691], ["N", 0.1667, 0.3333, 0.0691], ["N", 0.3333, 0.6667, 0.0691], ["N", 0.3333, 0.1667, 0.0691], ["N", 0.5, 0.5, 0.0691], ["N", 0.6667, 0.8333, 0.0691], ["N", 0.5, 0.0, 0.0691], ["N", 0.6667, 0.3333, 0.0691], ["N", 0.8333, 0.6667, 0.0691], ["N", 0.8333, 0.1667, 0.0691], ["Ga", 0.0, 0.5, 0.1108], ["Ga", 0.1667, 0.8333, 0.1108], ["Ga", 0.0, 0.0, 0.1108], ["Ga", 0.1667, 0.3333, 0.1108], ["Ga", 0.3333, 0.6667, 0.1108], ["Ga", 0.3333, 0.1667, 0.1108], ["Ga", 0.5, 0.5, 0.1108], ["Ga", 0.6667, 0.8333, 0.1108], ["Ga", 0.5, 0.0, 0.1108], ["Ga", 0.6667, 0.3333, 0.1108], ["Ga", 0.8333, 0.6667, 0.1108], ["Ga", 0.8333, 0.1667, 0.1108], ["N", 0.1667, 0.6667, 0.1245], ["N", 0.3333, 1.0, 0.1245], ["N", 0.1667, 0.1667, 0.1245], ["N", 0.3333, 0.5, 0.1245], ["N", 0.5, 0.8333, 0.1245], ["N", 0.5, 0.3333, 0.1245], ["N", 0.6667, 0.6667, 0.1245], ["N", 0.8333, 1.0, 0.1245], ["N", 0.6667, 0.1667, 0.1245], ["N", 0.8333, 0.5, 0.1245], ["N", 0.0, 0.8333, 0.1245], ["N", 1.0, 0.3333, 0.1245], ["Ga", 0.1667, 0.6667, 0.1662], ["Ga", 0.3333, 1.0, 0.1662], ["Ga", 0.1667, 0.1667, 0.1662], ["Ga", 0.3333, 0.5, 0.1662], ["Ga", 0.5, 0.8333, 0.1662], ["Ga", 0.5, 0.3333, 0.1662], ["Ga", 0.6667, 0.6667, 0.1662], ["Ga", 0.8333, 1.0, 0.1662], ["Ga", 0.6667, 0.1667, 0.1662], ["Ga", 0.8333, 0.5, 0.1662], ["Ga", 0.0, 0.8333, 0.1662], ["Ga", 1.0, 0.3333, 0.1662], ["N", 0.0, 0.5, 0.1799], ["N", 0.1667, 0.8333, 0.1799], ["N", 0.0, 0.0, 0.1799], ["N", 0.1667, 0.3333, 0.1799], ["N", 0.3333, 0.6667, 0.1799], ["N", 0.3333, 0.1667, 0.1799], ["N", 0.5, 0.5, 0.1799], ["N", 0.6667, 0.8333, 0.1799], ["N", 0.5, 0.0, 0.1799], ["N", 0.6667, 0.3333, 0.1799], ["N", 0.8333, 0.6667, 0.1799], ["N", 0.8333, 0.1667, 0.1799], ["Ga", 0.0, 0.5, 0.2216], ["Ga", 0.1667, 0.8333, 0.2216], ["Ga", 0.0, 0.0, 0.2216], ["Ga", 0.1667, 0.3333, 0.2216], ["Ga", 0.3333, 0.6667, 0.2216], ["Ga", 0.3333, 0.1667, 0.2216], ["Ga", 0.5, 0.5, 0.2216], ["Ga", 0.6667, 0.8333, 0.2216], ["Ga", 0.5, 0.0, 0.2216], ["Ga", 0.6667, 0.3333, 0.2216], ["Ga", 0.8333, 0.6667, 0.2216], ["Ga", 0.8333, 0.1667, 0.2216], ["N", 0.1667, 0.6667, 0.2353], ["N", 0.3333, 1.0, 0.2353], ["N", 0.1667, 0.1667, 0.2353], ["N", 0.3333, 0.5, 0.2353], ["N", 0.5, 0.8333, 0.2353], ["N", 0.5, 0.3333, 0.2353], ["N", 0.6667, 0.6667, 0.2353], ["N", 0.8333, 1.0, 0.2353], ["N", 0.6667, 0.1667, 0.2353], ["N", 0.8333, 0.5, 0.2353], ["N", 0.0, 0.8333, 0.2353], ["N", 1.0, 0.3333, 0.2353], ["H", 0.3333, 1.0, 0.2571], ["H", 0.1667, 0.1667, 0.2571], ["H", 0.3333, 0.5, 0.2571], ["H", 0.5, 0.8333, 0.2571], ["H", 0.6667, 0.6667, 0.2571], ["H", 0.6667, 0.1667, 0.2571], ["H", 0.8333, 0.5, 0.2571], ["H", 0.0, 0.8333, 0.2571], ["H", 1.0, 0.3333, 0.2571], ["O", 0.3238, 0.6425, 0.64], ["Nd", 0.6241, 0.4658, 0.8754], ["O", 0.8014, 0.0022, 0.6896], ["Nd", 0.2856, 0.8007, 0.6699], ["O", 0.1669, 0.2167, 0.7116], ["Nd", 0.1795, 0.1249, 0.6673], ["O", 0.545, 0.9744, 0.8383], ["O", 0.872, 0.3112, 0.8217], ["O", 0.3731, 0.6667, 0.9589], ["O", 0.7139, 0.3363, 0.9041], ["O", 0.418, 0.1431, 0.7957], ["O", 0.4156, 0.8444, 0.709], ["Nd", 0.6033, 0.4156, 0.6611], ["O", 0.5818, 0.677, 0.7341], ["O", 0.3742, 0.2061, 0.6403], ["O", 0.0886, 0.835, 0.8971], ["Nd", 0.8018, 0.4731, 0.8139], ["Nd", 0.68, 0.7374, 0.6894], ["O", 0.3912, 0.6767, 0.8448], ["O", 0.9339, 0.8472, 0.6814], ["O", 0.5084, 0.4936, 0.9626], ["Nd", 0.7423, 0.7332, 0.7711], ["O", 0.0495, 0.6801, 0.6882], ["O", 0.1839, 0.2925, 0.8108], ["O", 0.3172, 0.522, 0.7692], ["Nd", 0.3975, 0.1273, 0.8464], ["O", 0.8369, 0.9759, 0.8296], ["O", 0.5718, 0.4642, 0.7857], ["Al", 0.0006, 0.3622, 0.9469], ["O", 0.3862, 0.0351, 0.8963], ["O", 0.5059, 0.0141, 0.7596], ["O", 0.6557, 0.2295, 0.6861], ["O", 0.8253, 0.6275, 0.639], ["Nd", 0.4428, 0.765, 0.7541], ["Al", 0.4032, 0.8029, 0.9361], ["Nd", 0.0652, 0.3968, 0.785], ["O", 0.5324, 0.8324, 0.91], ["O", 0.1378, 0.7955, 0.9604], ["Nd", 0.3813, 0.422, 0.7311], ["O", 0.9256, 0.6657, 0.7524], ["Al", 0.827, 0.0053, 0.6528], ["Nd", 0.9433, 0.8121, 0.8581], ["O", 0.1259, 0.349, 0.8651], ["O", 0.7101, 0.8834, 0.9608], ["O", 0.1414, 0.1473, 0.9134], ["O", 0.6939, 0.3147, 0.6329], ["Nd", 0.8877, 0.3237, 0.872], ["O", 0.6276, 0.8433, 0.7841], ["Nd", 0.208, 0.0018, 0.9361], ["Nd", 0.9071, 0.0336, 0.9255], ["Nd", 0.8378, 0.4569, 0.7276], ["O", 0.9261, 0.9317, 0.7492], ["O", 0.7813, 0.1031, 0.8913], ["Nd", 0.6163, 0.1141, 0.9188], ["O", 0.4607, 0.2664, 0.7393], ["O", 0.6433, 0.6395, 0.8434], ["O", 0.2604, 0.8524, 0.8504], ["Al", 0.1907, 0.2508, 0.848], ["O", 0.718, 0.5477, 0.6986], ["O", 0.922, 0.1549, 0.7763], ["O", 0.0252, 0.998, 0.9617], ["O", 0.5054, 0.5231, 0.6344], ["Al", 0.2543, 0.8616, 0.8871], ["O", 0.9803, 0.368, 0.7367], ["O", 0.0351, 0.5848, 0.7954], ["O", 0.3421, 0.8224, 0.7961], ["O", 0.6946, 0.8423, 0.6399], ["Nd", 0.7104, 0.0789, 0.8], ["O", 0.8013, 0.8227, 0.896], ["Al", 0.0431, 0.736, 0.7828], ["O", 0.7117, 0.3288, 0.77], ["O", 0.6194, 0.3129, 0.8433], ["Al", 0.5377, 0.2944, 0.7735], ["Al", 0.3579, 0.9748, 0.7806], ["O", 0.9732, 0.4842, 0.9644], ["Nd", 0.4283, 0.5061, 0.8156], ["O", 0.1247, 0.828, 0.6386], ["Al", 0.3533, 0.5038, 0.6516], ["Nd", 0.0218, 0.0427, 0.7993], ["Nd", 0.6289, 0.6888, 0.9353], ["Al", 0.6605, 0.163, 0.652], ["O", 0.2049, 0.3463, 0.6405], ["O", 0.851, 0.1935, 0.9554], ["O", 0.1828, 0.8971, 0.7681], ["Nd", 0.3134, 0.3452, 0.9369], ["O", 0.5045, 0.0085, 0.641], ["O", 0.9877, 0.0407, 0.6369], ["O", 0.3781, 0.3353, 0.8524], ["O", 0.4218, 0.51, 0.6857], ["Nd", 0.0591, 0.8608, 0.7221], ["Al", 0.3805, 0.8215, 0.8317], ["Nd", 0.6516, 0.8564, 0.8631], ["O", 0.0381, 0.4373, 0.9125], ["O", 0.45, 0.516, 0.9034], ["Nd", 0.2787, 0.5557, 0.8864], ["O", 0.1397, 0.3484, 0.9622], ["O", 0.8674, 0.573, 0.8622], ["Nd", 0.4765, 0.0823, 0.7152], ["O", 0.3606, 0.1928, 0.9613], ["O", 0.2601, 0.7398, 0.9105], ["O", 0.7998, 0.1402, 0.6384], ["O", 0.2631, 0.9933, 0.6936], ["Al", 0.9706, 0.7334, 0.6614], ["O", 0.8186, 0.6557, 0.9564], ["Nd", 0.9446, 0.1428, 0.7265], ["O", 0.943, 0.7806, 0.8059], ["O", 0.1448, 0.0705, 0.8444], ["O", 0.4594, 0.9628, 0.9563], ["Nd", 0.9805, 0.631, 0.929]]}, "definitions": "The barrier for holes is the channel's valence edge less the insulator's, and that for electrons is the insulator's conduction edge less the channel's. By our own rule, the glass's valence edge passes over one filled level for every 20 anions, which in oxides usually puts it 0.2 to 0.7 eV under the highest, and with nitrogen can put it further. Its conduction edge passes over up to as many empty levels that are spread over fewer than ten atoms.", "run_times": ["r²SCAN and HSE06 on the channel's crystal in our DFT code (4 atoms): 11 s on 16 vCPUs (Intel Xeon).", "melt, quench and vibrations of the glass with PET-MAD, 6 runs (100 atoms): 1,075 to 3,062 s each on 4 vCPUs (AMD EPYC, Intel Xeon).", "r²SCAN relaxation of the glass in our DFT code, 6 runs (100 atoms): 158 to 390 s each on 16 vCPUs (AMD EPYC, Intel Xeon).", "levels of the glass in our DFT code, once with HSE06 and twice with dielectric-dependent PBE0, 6 runs (100 atoms): 225 to 413 s each on 16 vCPUs (AMD EPYC, Intel Xeon).", "melt and quench of the insulator on the channel with PET-MAD, 10 runs (277 atoms): 815 to 1,832 s each on 16 vCPUs (AMD EPYC, Intel Xeon).", "r²SCAN relaxation of the stack in our DFT code, 10 runs (367 atoms): 494 to 1,113 s each on 16 vCPUs (Intel Xeon)."]}